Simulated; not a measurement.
{"formula": "SrCaCu2Ga2", "space_group": "P-3m1", "property": "optical response and colour of a metal", "method": {"name": "r²SCAN", "program": "dft", "known_error": "In our tests on 21 metals, its reflectance near 633 nm missed the measured one by 4 percentage points in the median, but by 19 to 28 in copper, TiN and AuAl₂, and in an earlier test by 38 in VN."}, "notes": ["The spectrum is that of independent particles, without local fields or spin–orbit coupling. The free electrons' damping isn't calculated, but taken as 0.1 eV. The transitions between bands are smeared by 0.1 eV, and their lifetimes, which would smooth peaks and dips, are left out.", "A reflectance is a flat surface's at normal incidence, and the colour is that of its mirror reflection in daylight. They and ε are means over polarisations. The film is free-standing and has that mean ε, and the sunlight is AM1.5G. The sphere is far smaller than the wavelength, and a value for a range is a mean over photon energy.", "r²SCAN puts the filled d bands of Cu too high, so any transitions from them begin too low, in a true metal by some tenths of an eV.", "The lowest plasmon is taken as the first energy at which ε₁ rises through zero with an ε₂ under 2, or under 5 if that zero is sharp. The strongest peak of energy loss can lie far higher."], "values": {"unscreened_plasma_energy_of_free_electrons_eV": 5.43, "least_unscreened_plasma_energy_over_polarisations_eV": 3.87, "polarisation_of_plasmon_and_onset": "across c", "lowest_plasmon_eV": 3.36, "interband_onset_eV": null, "width_of_clear_window_above_plasmon_eV": 0.0, "reflectance_percent": {"450 nm": 67, "550 nm": 68, "633 nm": 72, "650 nm": 73}, "permittivity_at_633_nm": {"ε1": -13, "ε2": 7.8}, "interband_ε2": {"0.5 eV": 49, "0.75 eV": 34, "1 eV": 21, "1.25 eV": 23, "1.5 eV": 19, "2 eV": 6.9, "3 eV": 3.8, "5 eV": 4.3}, "plasmonic_quality_−ε1/ε2_at_633_nm": 1.6, "colour_CIELAB": {"L*": 86, "a*": 2, "b*": 3, "C*": 4}, "sunlight_absorbed_by_an_opaque_piece_percent": 29, "daylight_through_a_10_nm_film_percent": 50, "width_of_hyperbolic_range_eV": 0.0, "absorption_of_a_small_sphere_in_water_um2_per_um3": {"400 to 700 nm": 43, "700 to 1350 nm": 5.3}, "mean_interband_ε2_from_800_to_2500_nm": 27}, "structure": {"cell": {"a": 4.325, "c": 8.146}, "sites": [["Sr", "1a", 0, 0, 0], ["Ca", "1b", 0, 0, 0.5], ["Cu", "2d", "1/3", "2/3", 0.2759], ["Ga", "2d", "1/3", "2/3", 0.7259]], "relaxed_in": "r²SCAN", "starting_structure": "a calculated one from the Alexandria database"}, "ground_state": {"method": "r²SCAN", "program": "dft", "energy_above_hull_meV_per_atom": 62, "magnetic_order": "none"}, "notes_on_the_results": {"notes": ["The free electrons' plasma energy is 5.43 eV (6.1 across c and 3.9 along c). The plasmon is given for light polarised across c, where the crystal conducts best. With the transitions between bands, the lowest plasmon lies at 3.36 eV, where that polarisation's ε₁ rises through zero and ε₂, with the free electrons' part, is 2.7. With such a loss a zero counts only if its width is under a fifth of its energy, and this one's width is 0.61 eV. By axis, the lowest plasmons are: 3.36 eV across c and none under 8 eV (a zero at 2.33 eV is too damped) along c.", "Up to 8 eV, the mean ε₂ of the transitions between bands has a local peak of 6.0 at 4.2 eV. For light polarised across c, the ε₂ of the transitions between bands is already over 1 at 0.3 eV, the lowest energy that is looked at, so no onset is given. It is over 1 at the plasmon, so no clear window, in which it would stay under 1, opens there.", "At 633 nm, by axis, ε is −17 + 8.1i across c and −4.1 + 7.2i along c. Depending on the polarisation, it reflects 82% across c and 52% along c, a contrast of 30 points.", "Between 0.5 and 5 eV, a small sphere of it in water absorbs with its most prominent peak at 2.85 eV, where its cross-section for each volume is 123 μm² per μm³ and ε is −3.5 + 1.8i. The sphere's plasmon needs ε₁ near −3.5 and a small ε₂.", "From 4.88 eV to 6.88 eV, ε₁ is negative for one polarisation and positive for another, and that is the widest of several such stretches. But to count as hyperbolic it has to be larger in size than ε₂ in both, and no such range is 0.05 eV wide. Within that stretch it comes nearest at 6.03 eV, where ε is −1.0 + 2.8i across c and 1.2 + 3.3i along c."]}, "run_times": {"this_property": ["r²SCAN single point with independent-particle optics (6 atoms, 576 k-points, 92 bands, k·p interpolation between the k-points): 73 s on 4 vCPUs (AMD EPYC)."]}}